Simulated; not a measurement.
{"formula": "Cu6Ga", "space_group": "R-3", "property": "Bader charges", "method": {"name": "r²SCAN, with Bader's analysis of the density", "program": "our DFT code", "known_error": "In our tests on over 100 crystals, our DFT code's and VASP's mean charges of an element differed by 0.01 e in the median, and by about 0.3 e at most, in perchlorates, where our DFT code's match a calculation with all the electrons."}, "notes": ["A Bader charge is not an oxidation state: in a salt it's usually smaller, and in an alloy it also counts how the atoms share the space.", "Our own script averages the atoms' charges, and gives any maximum of the density on a bond between two like atoms of a non-metal or metalloid to those atoms.", "Electrons between the atoms, as in an electride, count as an atom's unless the density has a maximum there."], "structure": {"cell": {"a": 10.717, "c": 2.518}, "sites": [["Cu", "18f", 0.0487, 0.2405, 0.6612], ["Ga", "3a", 0, 0, 0]], "relaxed_in": "r²SCAN", "starting_structure": "a calculated one from the Alexandria database"}, "values": {"mean_charges_e": {"Cu": -0.03, "Ga": 0.17}, "mean_basin_volumes_Å3": {"Cu": 11.8, "Ga": 12.9}}, "ground_state": {"method": "r²SCAN", "program": "our DFT code", "energy_above_hull_meV_per_atom": 64, "magnetic_order": "none"}, "run_times": {"this_property": ["Our DFT code, r²SCAN single point with Bader charges (7 atoms, 1,280 k-points): 61 s on 4 vCPUs (Intel Xeon)."]}}